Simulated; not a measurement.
{"formula": "Sb3O2S2", "space_group": "C2/m", "property": "Bader charges", "method": {"name": "r²SCAN+rVV10, with Bader's analysis of the density", "program": "our DFT code", "known_error": "In our tests on over 100 crystals, our DFT code's and VASP's mean charges of an element differed by 0.01 e in the median, and by about 0.3 e at most, in perchlorates, where our DFT code's match a calculation with all the electrons."}, "notes": ["Sites are numbered by element in the order of the structure's list, and are given only where an element's atoms differ by 0.05 e or more.", "A Bader charge is not an oxidation state: in a salt it's usually smaller, and in an alloy it also counts how the atoms share the space.", "Our own script averages the atoms' charges, and gives any maximum of the density on a bond between two like atoms of a non-metal or metalloid to those atoms.", "Electrons between the atoms, as in an electride, count as an atom's unless the density has a maximum there.", "The values leave out spin–orbit coupling."], "structure": {"cell": {"a": 12.304, "b": 4.063, "c": 6.143, "beta": 111.66}, "sites": [["Sb", "2a", 0, 0, 0], ["Sb", "4i", 0.1907, 0, 0.7648], ["O", "4i", 0.2802, 0, 0.1192], ["S", "4i", 0.386, 0, 0.7031]], "relaxed_in": "r²SCAN+rVV10", "starting_structure": "a calculated one from the Alexandria database"}, "values": {"mean_charges_e": {"Sb": 1.44, "O": -1.29, "S": -0.86}, "charges_of_unlike_sites_e": {"Sb1": 0.91, "Sb2": 1.7}, "mean_basin_volumes_Å3": {"Sb": 21.1, "O": 12.7, "S": 26.9}}, "ground_state": {"method": "r²SCAN+rVV10", "program": "our DFT code", "energy_above_hull_meV_per_atom": 83, "magnetic_order": "none"}, "run_times": {"this_property": ["Our DFT code, r²SCAN+rVV10 single point with Bader charges (7 atoms, 640 k-points): 8 s on 16 vCPUs (AMD EPYC)."]}}